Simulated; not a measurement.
{"formula": "Bi12GaO20", "space_group": "I23", "property": "optical response and colour of a metal", "method": {"name": "r²SCAN", "program": "dft", "known_error": "In our tests on 21 metals, its reflectance near 633 nm missed the measured one by 4 percentage points in the median, but by 19 to 28 in copper, TiN and AuAl₂, and in an earlier test by 38 in VN."}, "notes": ["The spectrum is that of independent particles, without local fields or spin–orbit coupling. The free electrons' damping isn't calculated, but taken as 0.1 eV. The transitions between bands are smeared by 0.1 eV, and their lifetimes, which would smooth peaks and dips, are left out.", "A reflectance is a flat surface's at normal incidence, and the colour is that of its mirror reflection in daylight. They and ε are means over polarisations. The film is free-standing and has that mean ε, and the sunlight is AM1.5G. The sphere is far smaller than the wavelength, and a value for a range is a mean over photon energy.", "The lowest plasmon is taken as the first energy at which ε₁ rises through zero with an ε₂ under 2, or under 5 if that zero is sharp. The strongest peak of energy loss can lie far higher."], "caution": "The crystal's structure or ground state is in some doubt; see the notes after the results.", "structure": {"cell": {"a": 10.127}, "sites": [["Bi", "24f", 0.0109, 0.1747, 0.3162], ["Ga", "2a", 0, 0, 0], ["O", "8c", 0.1902, 0.1902, 0.1902], ["O", "8c", 0.3936, 0.3936, 0.3936], ["O", "24f", 0.0151, 0.3663, 0.7505]], "relaxed_in": "r²SCAN", "starting_structure": "a calculated one from the Open Quantum Materials Database"}, "values": {"unscreened_plasma_energy_of_free_electrons_eV": 1.07, "lowest_plasmon_eV": 0.56, "interband_onset_eV": null, "width_of_clear_window_above_plasmon_eV": 0.82, "reflectance_percent": {"450 nm": 20, "550 nm": 18, "633 nm": 16, "650 nm": 16}, "permittivity_at_633_nm": {"ε1": 5.5, "ε2": 0.42}, "interband_ε2": {"0.5 eV": 1.1, "0.75 eV": 0.69, "1 eV": 0.2, "1.25 eV": 0.77, "1.5 eV": 1.0, "2 eV": 0.29, "3 eV": 0.14, "5 eV": 7.5}, "colour_CIELAB": {"L*": 49, "a*": -1, "b*": -5, "C*": 5}, "sunlight_absorbed_by_an_opaque_piece_percent": 83, "daylight_through_a_10_nm_film_percent": 90, "absorption_of_a_small_sphere_in_water_um2_per_um3": {"400 to 700 nm": 0.64, "700 to 1350 nm": 1.4}, "mean_interband_ε2_from_800_to_2500_nm": 0.67}, "ground_state": {"method": "r²SCAN", "program": "dft", "energy_above_hull_meV_per_atom": 23, "magnetic_order": "none"}, "notes_on_the_results": {"notes": ["With the transitions between bands, the lowest plasmon lies at 0.56 eV, where the mean ε₁ rises through zero and ε₂, with the free electrons' part, is 1.5.", "Up to 8 eV, the mean ε₂ of the transitions between bands has local peaks of 1.1 at 1.4 eV and 9.2 at 5.7 eV. It is already over 1 at 0.3 eV, the lowest energy that is looked at, so no onset is given. But it falls under 1 higher up. Counting only energies below 5 eV, it stays there longest from 1.53 eV, and that stretch ends at 3.32 eV. It stays under 1 from the plasmon up to 1.38 eV, which is a clear window of 0.82 eV.", "Between 0.5 and 5 eV, a small sphere of it in water absorbs with its most prominent peak at 1.48 eV, where its cross-section for each volume is 2.2 μm² per μm³ and ε is 5.3 + 1.1i. By 5 eV that cross-section has risen further, to 25. The sphere's plasmon needs ε₁ near −3.5 and a small ε₂.", "The remaining notes are on the crystal's structure and ground state.", "The ground state's Fermi level lies about 0.1 eV below a gap of about 2.8 eV, with 1 hole between them for every 33 atoms. A functional without exact exchange, or a high symmetry, can spread out a carrier that the real crystal traps."]}, "run_times": {"this_property": ["r²SCAN single point with independent-particle optics (33 atoms, 5×5×5 k-mesh, 313 bands, k·p interpolation between the k-points): 75 s on 16 vCPUs (AMD EPYC)."]}}